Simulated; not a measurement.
{"formula": "Y3MgCo2", "space_group": "P4/mmm", "property": "electric field gradients and quadrupole couplings", "method": {"name": "r²SCAN", "program": "dft", "known_error": "In our tests on 74 crystals, none a known magnet or with a U, 83 quadrupole couplings lay typically 10% from the measured ones, but small ones can be far off, and in four salts with nearly degenerate d orbitals Fe's Mössbauer splittings were mostly 1.6 to 3 times too large."}, "notes": ["The gradients are for atoms at rest. Vzz is the tensor's principal value of largest size. A coupling is the size of eQVzz/h, for the isotope's tabulated quadrupole moment Q (Stone, IAEA, INDC(NDS)-0833, 2021). A site's number counts its element's sites in the structure's order.", "The gradients are those of the magnetic state, whose order, uneven filling of the orbitals or slight distortion can give a site a gradient or an asymmetry that the structure's symmetry forbids. Where it makes a site's atoms differ, the largest is given. An NQR line leaves out the hyperfine field of that order, which would split it.", "The remaining notes are on the crystal's structure and ground state.", "r²SCAN can give a metal moments that are too large, or that the real one lacks, and can choose the wrong order."], "caution": "Some of these results are doubtful; see the notes after them.", "values": {"sites": {"Y1": {"Vzz_1e21_V_per_m2": -0.58, "asymmetry": 0.0}, "Y2": {"Vzz_1e21_V_per_m2": 1.31, "asymmetry": 0.0}, "Mg": {"Vzz_1e21_V_per_m2": -0.85, "asymmetry": 0.0, "isotope": "25Mg", "quadrupole_coupling_size_MHz": 4.08, "highest_NQR_line_MHz": 1.22}, "Co": {"Vzz_1e21_V_per_m2": 0.55, "asymmetry": 0.0, "Vzz_axis": "along c", "isotope": "59Co", "quadrupole_coupling_size_MHz": 5.55, "highest_NQR_line_MHz": 1.19}}}, "structure": {"cell": {"a": 3.426, "c": 11.499}, "sites": [["Y", "1a", 0, 0, 0], ["Y", "2g", 0, 0, 0.2895], ["Mg", "1d", 0.5, 0.5, 0.5], ["Co", "2h", 0.5, 0.5, 0.1524]], "relaxed_in": "r²SCAN", "starting_structure": "a calculated one from the Alexandria database"}, "ground_state": {"method": "r²SCAN", "program": "dft", "energy_above_hull_meV_per_atom": 0, "magnetic_order": "ferromagnetic"}, "notes_on_the_results": {"notes": ["By Löwdin's projections, Co's d orbitals hold 7.82 electrons, and dxy + dx²−y² − (dxz + dyz)/2 − dz² is −0.01, with z along the axis of Vzz. These counts move charge from anions to cations, so they compare only between sites with like neighbours, and to about 0.03 electron. A positive imbalance makes Vzz more positive, but uneven p orbitals, which aren't counted, often outweigh it.", "At Y1, Y2 and Mg, a coarser mesh of k-points may change the gradient by up to a quarter, or by 0.04 × 10²¹ V/m² where it is small."]}, "run_times": {"this_property": ["r²SCAN single point with electric field gradients, 2 runs (6 atoms, spin-polarised): 22 s (1,352 k-points) and 42 s (2,890 k-points) on 16 vCPUs (AMD EPYC).", "r²SCAN single point (6 atoms, 800 k-points, spin-polarised): 37 s on 4 vCPUs (AMD EPYC).", "Together these used 20 vCPU-minutes."]}}